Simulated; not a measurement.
{"formula": "Ag2GeTe3", "space_group": "Cc", "property": "band gap", "method": {"name": "HSE06, without phonons or spin–orbit coupling, but for the values that name the coupling", "program": "dft", "known_error": "In our tests on 80 compounds of Cu or Ag, HSE06 missed the measured gap by 0.35 eV on average, and was usually too narrow."}, "notes": ["The change that spin–orbit coupling makes to the gap is from HSE06 made self-consistent with it."], "caution": "Some of these results are doubtful; see the notes after them.", "structure": {"cell": {"a": 7.511, "b": 13.495, "c": 7.538, "beta": 106.66}, "sites": [["Ag", "4a", 0, 0.0948, 0], ["Ag", "4a", 0.048, 0.2653, 0.5526], ["Ge", "4a", 0.0453, 0.4183, 0.0455], ["Te", "4a", 0.4252, 0.2384, 0.6688], ["Te", "4a", 0.4015, 0.4154, 0.1215], ["Te", "4a", 0.3971, 0.073, 0.175]], "relaxed_in": "r²SCAN+rVV10", "starting_structure": "a calculated one from the Open Quantum Materials Database"}, "values": {"band_gap_eV": 0.49, "gap_type": "direct", "valence_top_at": "Γ", "conduction_bottom_at": "Γ", "least_direct_gap_eV": 0.49, "band_gap_with_spin_orbit_eV": 0.27, "least_direct_gap_with_spin_orbit_eV": 0.27}, "measured": ["Measured on Ag2GeTe3 (phase not stated): band gap 0.25 eV (thermal gap, transport).", "Measured on Ag2GeTe3 (phase not stated): band gap 0.25 eV (electrical)."], "ground_state": {"method": "r²SCAN+rVV10", "program": "dft", "energy_above_hull_meV_per_atom": 13, "band_gap_eV": 0.18, "band_gap_with_spin_orbit_eV": 0.0, "magnetic_order": "none"}, "notes_on_the_results": {"notes": ["In so narrow a gap the coupling may have inverted the bands, which this calculation doesn't check.", "The remaining notes are on the crystal's structure and ground state.", "The crystal's relaxation moved far from the starting structure."]}, "run_times": {"this_property": ["HSE06 single point with band energies, 6 runs (12 atoms): from 37 s (12 k-points, bands at 5 k-points) to 81 s (36 k-points, bands at 4 k-points) on 16 vCPUs (AMD EPYC), summing to 5.9 min.", "HSE06 single point, 3 runs (12 atoms): from 47 s (12 k-points) to 2.7 min (36 k-points) on 16 vCPUs (AMD EPYC), summing to 5.0 min.", "HSE06+SOC single point with band energies, 4 runs (12 atoms, 3×3×3 k-mesh): from 18 min (bands at 3 k-points) to 46 min (bands at 16 k-points) on 16 vCPUs (AMD EPYC), summing to 1.8 h.", "Together these used 32 vCPU-hours."]}}